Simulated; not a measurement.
{"series": "on bare W(110): first TiL₄ dissociates at its bond to L; and in this step the fragment gives L to the face", "what_changes": "the ligand L", "about": "These values are gathered from the members' own records, and the series may have further members that aren't given here. A pair of members is compared in the methods that have both. The methods disagree on it if two put it in opposite orders, each by more than any stated margin, and it's otherwise too close to tell if one is within that margin. Signs are counted likewise. A percentage is null where the mean size is within the margin. Agreement between methods doesn't show that they're right.", "quantities": [{"quantity": "the largest rise on the whole way from the reactants to the products, any desorption included, in eV", "methods_and_checks": ["Plane-wave PAW DFT on slabs in the DFT code, with no zero-point terms. A learned potential proposed the structures, r²SCAN+rVV10 converged them, and any other method is a single point on those. This sort of step hasn't been checked against measurements. Where 17 of our saddles' energies from the gas were set against experiments, mostly for small molecules on silicon and metals, r²SCAN+rVV10 was off by 0.38 eV on average (70% of their mean size), and too low in 16. On the same structures the error was 0.30 eV (55%) in rev-vdW-DF2, 0.28 eV (51%) in RPBE. RPBE has no dispersion term, so can put a state that dispersion binds, as it does a large adsorbed molecule, far too high. The methods' agreement is therefore also counted without it."], "members": [{"member": "Cl", "note": "No saddle was found. Its own record lists a doubt. It counts from a metastable form of the surface, which other members may not.", "r²SCAN+rVV10": 0.05, "rev-vdW-DF2": 0.08, "RPBE": 0.18}, {"member": "NMe₂", "r²SCAN+rVV10": 0.38, "rev-vdW-DF2": 0.34, "RPBE": 0.28}], "agreement": {"margin": 0.03, "all methods but RPBE": {"on_each_member's_sign": {"agree": 2, "disagree": 0}, "on_each_pair's_order": {"agree": 1, "disagree": 0}}, "all methods": {"on_each_member's_sign": {"agree": 2, "disagree": 0}, "on_each_pair's_order": {"agree": 1, "disagree": 0}}, "rev-vdW-DF2 against r²SCAN+rVV10": {"on_each_member's_sign": {"agree": 2, "disagree": 0}, "on_each_pair's_order": {"agree": 1, "disagree": 0}, "mean_difference": -0.005, "mean_absolute_difference_as_percent_of_the_mean_size": 16.3, "mean_absolute_difference_in_changes_between_members_as_percent_of_their_mean_size": 21.2}, "RPBE against r²SCAN+rVV10": {"on_each_member's_sign": {"agree": 2, "disagree": 0}, "on_each_pair's_order": {"agree": 1, "disagree": 0}, "mean_difference": 0.015, "mean_absolute_difference_as_percent_of_the_mean_size": 53.5, "mean_absolute_difference_in_changes_between_members_as_percent_of_their_mean_size": 69.7}}}, {"quantity": "the reaction energy, in eV", "methods_and_checks": ["Plane-wave PAW DFT on slabs in the DFT code, with no zero-point terms. A learned potential proposed the structures, r²SCAN+rVV10 converged them, and any other method is a single point on those. This sort of step hasn't been checked against measurements. Where 17 of our saddles' energies from the gas were set against experiments, mostly for small molecules on silicon and metals, r²SCAN+rVV10 was off by 0.38 eV on average (70% of their mean size), and too low in 16. On the same structures the error was 0.30 eV (55%) in rev-vdW-DF2, 0.28 eV (51%) in RPBE. RPBE has no dispersion term, so can put a state that dispersion binds, as it does a large adsorbed molecule, far too high. The methods' agreement is therefore also counted without it."], "members": [{"member": "Cl", "note": "Its own record lists a doubt. It counts from a metastable form of the surface, which other members may not.", "r²SCAN+rVV10": -0.55, "rev-vdW-DF2": -0.52, "RPBE": -0.23}, {"member": "NMe₂", "r²SCAN+rVV10": -0.11, "rev-vdW-DF2": -0.12, "RPBE": -0.11}], "agreement": {"margin": 0.03, "all methods but RPBE": {"on_each_member's_sign": {"agree": 2, "disagree": 0}, "on_each_pair's_order": {"agree": 1, "disagree": 0}}, "all methods": {"on_each_member's_sign": {"agree": 2, "disagree": 0}, "on_each_pair's_order": {"agree": 1, "disagree": 0}}, "rev-vdW-DF2 against r²SCAN+rVV10": {"on_each_member's_sign": {"agree": 2, "disagree": 0}, "on_each_pair's_order": {"agree": 1, "disagree": 0}, "mean_difference": 0.01, "mean_absolute_difference_as_percent_of_the_mean_size": 6.1, "mean_absolute_difference_in_changes_between_members_as_percent_of_their_mean_size": 9.1}, "RPBE against r²SCAN+rVV10": {"on_each_member's_sign": {"agree": 2, "disagree": 0}, "on_each_pair's_order": {"agree": 1, "disagree": 0}, "mean_difference": 0.16, "mean_absolute_difference_as_percent_of_the_mean_size": 48.5, "mean_absolute_difference_in_changes_between_members_as_percent_of_their_mean_size": 72.7}}}]}